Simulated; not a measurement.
{"film": "amorphous In–Zn oxide (In:Zn = 1:3)", "defect": "an oxygen vacancy", "method": "Plane-wave PAW DFT in VASP 6.6.1, with the potentials In_d, Ga_d_GW, Zn, O and H, at 450 eV, in a periodic amorphous cell of about 72 metal atoms, made self-consistent at the one k-point (¼, ¼, ¼). Each run begins with a rough one in PBEsol, which in a charged cell gives a BRMIX warning, as it starts from neutral atoms. Every run is a single point at a structure that r²SCAN relaxed in our DFT code, in a cell that a learned potential had quenched. A defect's structure is a minimum from a search about one site. It needn't be the lowest there, nor its charge the stable one. The cell has one defect for about 100 O, and a uniform background cancels any charge. Its O are matched to the perfect film's by the least movement, which also names any vacant site, and a distance from the defect is from the nearest of that site and its H. r²SCAN and LAK are meta-GGAs, and HSE06 is a screened hybrid. A shift is a core electron's binding energy, as XPS sees it, less its element's mean in the perfect cell. An initial-state shift has no hole, and is that of the depth of r²SCAN's 1s level, for the metals too. A shift with the hole comes from the cost in total energy of taking an electron from one atom's O 1s, In 3d, Ga 2p or Zn 2p shell and out of the cell, while the valence electrons relax, without spin, and the atoms and the other core electrons are held. That cost less the 1s level's depth is set against its mean over eight O, or two atoms of that metal, drawn at random from the perfect cell, and the difference is added to the initial-state shift. A defect's cell is aligned with the perfect one on the levels of the half of the atoms that lie furthest from the defect. The atoms described are any hydroxyl's O, the nearest metal to any H on metal and, where electrons are trapped, the nearby metal or pair of metals whose spheres gain most s electrons in r²SCAN. Beside an H, those must also match the metals that hold the electrons in our DFT code. If that leaves no O or no metal, the most changed one is added, which is that within 4 Å whose 1s level the defect moves most, up or down. In, Ga and Zn count as bonded to O within 2.65, 2.35 and 2.5 Å, and to H within 2.45, 2.2 and 2.25, and H to O within 1.3.", "film's_making": "The film is modelled by 7 cubic, periodic and stoichiometric cells of 153 atoms, with no surface and no hydrogen of their own. A learned potential cooled each from a melt, at 30 K/ps from 1,900 to 700 K, at no pressure. Most compositions were cooled more slowly, but those like this one then tend to crystallise. 3 more of this film's cells were dropped for beginning to crystallise. r²SCAN relaxed the cells to zero pressure, though a cube keeps a shear stress of about 1 GPa, and aged them: it put a vacancy (neutral, and +2) or a proton at each O, or a hydride beside each metal atom, relaxed, undid that and relaxed again, and kept any form that was over 0.04 eV lower with no O–O or metal–metal bond. A wider search can still find lower ones. A sputtered or ALD film isn't made so, and its structure may differ.", "known_errors": "An initial-state shift can have the wrong sign beside a defect: in our first 450 or so defects, r²SCAN's hole added 0.4 to 1.0 eV at a hydroxyl, and took 0.3 to 1.0 eV from a metal with trapped electrons, 0.2 ± 0.1 from a hydride's metal and 0.1 ± 0.2 from an O beside a vacancy. Beside a charged defect that was alone, with no free carriers, the shifts would be roughly 0.2 eV higher for each positive charge and lower for each negative one, which can be 100% of them, and that isn't added. The few drawn atoms leave the zero of the shifts with a hole unsure by about 0.04 eV, or 8% of a shift of 0.5 eV. In five defects' cells, a cutoff of 600 eV or four k-points moved r²SCAN's shifts by at most 0.01 eV, or 2% of their mean size. Between gases, such shifts were within about 5% of those of PySCF with all electrons, though each metal had only two or three gases. No larger cell was tried, and no second code has repeated a film.", "lab_check": "Against hydroxyls' measured O 1s shifts in eight crystalline hydroxides and oxyhydroxides, r²SCAN's were 14% (0.16 eV) off on average, mostly too small, which passes our bar of 25%. LAK's and HSE06's were 12% off. In amorphous InGaZnO₄, ZnGa₂O₄ and ZnAl₂O₄, seven separations of O 1s from a metal's line, less the same in that metal's own oxide, were 92% (0.23 eV) off in r²SCAN, which misses that bar, though the sources themselves scatter by 0.1 to 0.3 eV. The shifts of metal–metal bonds in GaSe and InSe had the right sign and were 33% too small, but are too few for a test. No shift at a vacancy or a hydride was checked.", "series": "XPS shifts: oxygen vacancies in amorphous In–Zn oxide (In:Zn = 1:3)", "cell": {"name": "cell 6, site 104", "atoms_with_no_defect": "In18 Zn54 O81", "side_Å": 12.46, "film's_density_g/cm³": 6.03}, "charge": "0", "metals_about_the_vacant_site_in_the_perfect_film": "Zn4", "atoms_within_4_Å_of_the_defect_or_described_below,_by_their_numbers_in_this_cell,_xyz_in_Å": "the vacant site: 0.00 0.00 0.00; Zn 49: 0.28 0.92 0.64; Zn 44: -1.15 -0.72 -0.64; Zn 62: -0.67 -1.76 1.75; O 106: 2.38 0.81 0.80; O 125: -0.38 2.65 -0.45; O 101: -2.76 0.29 -0.07; O 116: 0.16 1.31 2.60; O 102: 2.13 -0.89 -1.80; O 84: 0.10 -2.94 0.37; Zn 71: 2.66 0.92 -1.11; Zn 33: 1.59 -2.43 -0.86; O 139: -1.81 -2.28 -1.62; O 80: -2.08 -0.63 2.57; Zn 55: -0.01 2.32 -2.46; In 2: -2.47 2.46 -0.38; O 105: 0.92 -1.79 2.87; Zn 18: 0.98 -0.67 -3.40; O 98: 1.95 2.07 -2.46; Zn 63: 3.42 -0.97 1.41; In 10: 1.57 0.04 3.56; O 100: -0.27 0.82 -3.84; Zn 41: -3.63 -0.73 1.35; O 128: 2.85 -2.66 0.69", "about_this_form": ["In r²SCAN this form's highest filled level lies over the conduction edge or within 0.3 eV of it, so in a larger cell the band may take its electrons.", "The film doesn't go back once this defect is undone, so its changes include a lasting rearrangement."], "atoms": [{"line": "O 1s of atom 100", "is": "the most changed O within 4 Å", "neighbours_(and_how_many_O_each_metal_has)": "Zn at 1.94 Å (4 O), Zn at 1.99 Å (4 O), Zn at 2.06 Å (4 O), Zn at 2.07 Å (4 O)", "from_the_defect_Å": 3.94, "in_the_perfect_film": "Zn at 1.94 Å (4 O), Zn at 1.95 Å (4 O), Zn at 1.98 Å (4 O), Zn at 2.10 Å (4 O)", "moved_from_there_Å": 0.34, "initial-state_shift_in_r²SCAN_eV": 0.25, "of_which_the_change_from_the_perfect_film_eV": 0.53, "shift_with_the_hole_eV": {"r²SCAN": 0.15, "LAK": 0.14, "HSE06": 0.11}}, {"line": "Zn 2p of atom 44", "is": "a metal with a share of the trapped electrons", "neighbours": "O at 1.96 and 1.98 Å; nearest metal Zn at 2.53 Å", "from_the_defect_Å": 1.5, "in_the_perfect_film": "O at 1.95, 1.96, 1.97 and 2.05 Å; nearest metal Zn at 2.95 Å", "moved_from_there_Å": 0.7, "s_electrons_gained_in_r²SCAN": 0.13, "initial-state_shift_in_r²SCAN_eV": 1.08, "of_which_the_change_from_the_perfect_film_eV": 0.97, "shift_with_the_hole_eV": {"r²SCAN": 0.1, "LAK": 0.06, "HSE06": 0.02}}], "other_atoms_within_4_Å": {"columns": "the atom (and its neighbours), its distance from the defect in Å, its initial-state shift in r²SCAN, and the change in that from the perfect film, in eV", "rows": ["Zn 49 (3 O) 1.15 0.77 -0.05", "Zn 62 (4 O) 2.57 0.34 0.62", "O 106 (InZn3, was In2Zn2) 2.64 0.37 0.22", "O 125 (InZn3, was InZn2) 2.72 0.33 0.48", "O 101 (InZn3) 2.77 -0.31 -0.03", "O 116 (In3Zn) 2.92 -0.21 -0.34", "O 102 (Zn4) 2.93 -0.07 0.04", "O 84 (Zn4) 2.97 -0.25 0.20", "Zn 71 (4 O) 3.03 0.01 0.32", "Zn 33 (4 O) 3.03 -0.21 0.12", "O 139 (InZn3) 3.33 0.17 -0.05", "O 80 (InZn3) 3.36 0.01 0.01", "Zn 55 (4 O) 3.39 0.17 0.48", "In 2 (5 O) 3.51 0.06 -0.06", "O 105 (InZn2, was InZn3) 3.51 -0.64 -0.09", "Zn 18 (4 O) 3.60 -0.09 0.11", "O 98 (In2Zn2, was InZn2) 3.76 -0.06 0.28", "Zn 63 (4 O, was 5 O) 3.82 0.49 0.32", "In 10 (5 O) 3.89 -0.04 -0.01", "Zn 41 (4 O) 3.94 -0.22 0.19", "O 128 (Zn4) 3.96 0.17 0.19"]}, "initial-state_shifts_in_r²SCAN_of_the_cell's_80_O": {"mean_change_from_the_perfect_film_of_the_12_within_4_Å_eV": 0.12, "greatest_eV": {"here": 0.74, "at_the_same_sites_in_the_perfect_film": 0.8}, "number_over_+0.8_eV": {"here": 0, "at_the_same_sites_in_the_perfect_film": 1}}, "mean_seconds_for_one_hole_on_16_vCPUs,_with_the_last_two_starting_from_r²SCAN's_orbitals": {"the start in PBEsol": 179, "r²SCAN": 306, "LAK": 316, "HSE06": 1572}, "run_times": ["r²SCAN ground state, with core levels and field gradients, in VASP, 2 runs (152 to 153 atoms): 536 to 662 s each on 16 vCPUs (AMD EPYC, Intel Xeon).", "single points with a core hole in r²SCAN, then LAK, then HSE06, in VASP, 2 runs (152 atoms): 2,036 to 2,711 s each on 16 vCPUs (AMD EPYC, Intel Xeon).", "LAK ground state, with core levels and field gradients, in VASP (152 atoms): 778 s on 16 vCPUs (Intel Xeon).", "HSE06 ground state, with core levels and field gradients, in VASP (152 atoms): 2,290 s on 16 vCPUs (AMD EPYC)."]}